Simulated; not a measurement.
{"material": "Rh(001) on MoO₂(100) (tugarinovite structure)", "family": "metal films on ceramics with which they would react", "design": {"metal": "Rh(001)", "substrate": "MoO2(100)"}, "interface": "Rh(001) on MoO₂(100) (tugarinovite structure)", "metal_structure": "fcc", "model": "A clean film on a clean face, at 0 K. It is strained to a common cell with at least six of its atoms to a layer, and never to a smaller one or a multiple of that, even where the two lattices match, so it usually meets the face at many different sites. The work of adhesion is the work to part them, or twice the metal's surface energy if that is less. The contact angle follows from it by the Young–Dupré equation.", "method": "r²SCAN+rVV10 with PAW at 450 eV, in the DFT code. The learned potential PET-MAD searched for the face's reconstruction and the film's placing, and DFT relaxed the lowest that it found, with the ceramic's lower half held and the film's outer layers rigid. There is no dipole correction. Each material's crystal and surface energy, and an insulator's band edges, were calculated once beforehand, and aren't among this design's timed runs.", "check_against_measurements": {"summary": "This method failed its check. On 45 pairs that would react, changes in the work of adhesion were 1.3 J/m² from those of liquid drops, mostly read at second hand, where 0.45 was allowed and predicting none gives 0.94. Under half of the large changes had the right sign. The drops' works were divided by 0.78, for temperature. A real drop lies on the products of its reaction, while this film lies on the unreacted crystal. The angle was not scored, and the height and any barrier are unchecked.", "properties": {}}, "known_limit": "The work to part is the strained film's, while the metal's surface energy is the unstrained one. The contact angle, the cap on the work of adhesion and any interface energy therefore mix the two, and may be biased where the strain changes the film's area by over 5%, as it does in this cell. The size of that bias wasn't calculated. There is no Hubbard U, and no spin unless the metal is a magnet, so the oxide's metal ions at the cut face may be poorly described.", "work_of_adhesion_J_per_m2": 2.49, "work_to_part_J_per_m2": 2.49, "work_to_part_before_sides_relax_J_per_m2": 3.23, "work_to_part_by_PET_MAD_J_per_m2": 1.72, "contact_angle_degrees": 101, "metal_surface_energy_J_per_m2": 3.08, "ceramic_surface_energy_mean_of_both_faces_J_per_m2": 1.7, "first_layer_above_highest_ceramic_atom_angstrom": 1.62, "first_layer_to_nearest_ceramic_atom": {"Rh–O": {"least_angstrom": 1.96, "mean_angstrom": 2.27}, "Rh–Mo": {"least_angstrom": 2.55, "mean_angstrom": 2.81}}, "in_the_top_angstrom_of_a_cell_of_the_bare_face": "2 O and 2 Mo", "area_angstrom2": 109.4, "film_principal_strains": [0.05, 0.0376], "angle_as_laid_between_film_shortest_in_plane_bond_and_face_shortest_repeat_degrees": 0.0, "k_mesh": [5, 2, 1], "crystals": ["MoO₂ is indexed in P21/c, with a = 5.522 Å, b = 4.864 Å, c = 5.625 Å, β = 120.2°, as DFT relaxed it. It started from the Materials Project's entry mp-559140, which PET-MAD relaxed first."], "structure_relaxed_by_PET_MAD": {"cell_angstrom": [[0.0, 5.625, 0.0], [-19.455, 0.0, 0.0], [0.0, 0.0, 26.625]], "elements": ["O", "O", "O", "O", "O", "O", "O", "O", "Mo", "Mo", "Mo", "Mo", "Mo", "Mo", "Mo", "Mo", "O", "O", "O", "O", "O", "O", "O", "O", "O", "O", "O", "O", "O", "O", "O", "O", "Mo", "Mo", "Mo", "Mo", "Mo", "Mo", "Mo", "Mo", "O", "O", "O", "O", "O", "O", "O", "O", "O", "O", "O", "O", "O", "O", "O", "O", "Mo", "Mo", "Mo", "Mo", "Mo", "Mo", "Mo", "Mo", "O", "O", "O", "O", "O", "O", "O", "O", "O", "O", "O", "O", "O", "O", "O", "O", "Mo", "Mo", "Mo", "Mo", "Mo", "Mo", "Mo", "Mo", "O", "O", "O", "O", "O", "O", "O", "O", "Rh", "Rh", "Rh", "Rh", "Rh", "Rh", "Rh", "Rh", "Rh", "Rh", "Rh", "Rh", "Rh", "Rh", "Rh", "Rh", "Rh", "Rh", "Rh", "Rh", "Rh", "Rh", "Rh", "Rh", "Rh", "Rh", "Rh", "Rh", "Rh", "Rh", "Rh", "Rh", "Rh", "Rh", "Rh", "Rh", "Rh", "Rh", "Rh", "Rh", "Rh", "Rh", "Rh", "Rh", "Rh", "Rh", "Rh", "Rh", "Rh", "Rh", "Rh", "Rh", "Rh", "Rh", "Rh", "Rh"], "positions_angstrom": [[-13.243, 2.103, 5.5], [-8.379, 2.103, 5.5], [-3.515, 2.103, 5.5], [-18.106, 2.103, 5.5], [-13.508, 4.915, 5.5], [-8.644, 4.915, 5.5], [-3.781, 4.915, 5.5], [-18.372, 4.915, 5.5], [-12.31, 3.724, 6.249], [-7.446, 3.724, 6.249], [-2.582, 3.724, 6.249], [-17.174, 3.724, 6.249], [-14.44, 0.911, 6.249], [-9.577, 0.911, 6.249], [-4.713, 0.911, 6.249], [-19.304, 0.911, 6.249], [-10.801, 2.448, 6.699], [-5.938, 2.448, 6.699], [-1.074, 2.448, 6.699], [-15.665, 2.448, 6.699], [-11.085, 5.261, 6.699], [-6.222, 5.261, 6.699], [-1.358, 5.261, 6.699], [-15.949, 5.261, 6.699], [-13.221, 3.286, 7.858], [-8.358, 3.286, 7.858], [-3.494, 3.286, 7.858], [-18.085, 3.286, 7.858], [-13.53, 0.473, 7.859], [-8.666, 0.473, 7.859], [-3.802, 0.473, 7.859], [-18.393, 0.473, 7.859], [-12.085, 4.856, 8.401], [-7.222, 4.856, 8.401], [-2.358, 4.856, 8.401], [-16.949, 4.856, 8.401], [-9.802, 2.043, 8.402], [-4.938, 2.043, 8.402], [-0.074, 2.043, 8.402], [-14.665, 2.043, 8.402], [-10.68, 3.716, 9.159], [-5.816, 3.716, 9.159], [-0.953, 3.716, 9.159], [-15.544, 3.716, 9.159], [-11.207, 0.904, 9.159], [-6.343, 0.904, 9.159], [-1.479, 0.904, 9.159], [-16.07, 0.904, 9.159], [-13.103, 4.881, 10.21], [-8.245, 4.867, 10.212], [-3.383, 4.875, 10.207], [-17.965, 4.878, 10.216], [-13.643, 2.063, 10.203], [-8.78, 2.054, 10.209], [-3.923, 2.07, 10.207], [-18.515, 2.065, 10.213], [-12.205, 0.98, 11.009], [-7.313, 0.942, 10.994], [-2.462, 0.951, 11.011], [-17.051, 0.962, 11.018], [-14.561, 3.764, 11.01], [-9.709, 3.755, 10.991], [-4.82, 3.792, 11.007], [-19.426, 3.774, 11.015], [-10.778, 5.348, 11.541], [-5.892, 5.353, 11.52], [-1.033, 5.355, 11.5], [-15.596, 5.361, 11.527], [-11.134, 2.542, 11.516], [-6.248, 2.536, 11.538], [-1.428, 2.549, 11.523], [-15.992, 2.544, 11.497], [-13.156, 0.505, 12.627], [-8.268, 0.476, 12.657], [-3.466, 0.486, 12.61], [-18.034, 0.465, 12.604], [-13.559, 3.3, 12.614], [-8.756, 3.289, 12.656], [-3.869, 3.316, 12.628], [-18.445, 3.277, 12.606], [-12.136, 2.169, 13.343], [-7.284, 2.181, 13.209], [-2.45, 2.151, 13.28], [-17.02, 2.142, 13.313], [-9.738, 4.994, 13.206], [-4.886, 4.98, 13.342], [-0.002, 4.952, 13.308], [-14.571, 4.965, 13.28], [-10.606, 1.026, 13.774], [-5.764, 1.033, 13.992], [-0.984, 0.951, 13.784], [-15.544, 0.968, 13.763], [-11.252, 3.842, 13.994], [-6.416, 3.838, 13.774], [-1.475, 3.778, 13.764], [-16.04, 3.766, 13.789], [-23.753, 4.155, 15.646], [-21.02, 4.044, 15.726], [-18.289, 4.173, 15.599], [-15.446, 4.046, 15.681], [-12.791, 4.184, 15.473], [-9.836, 4.049, 15.63], [-26.575, 4.047, 15.653], [-23.669, 6.999, 15.47], [-21.01, 6.858, 15.681], [-18.174, 6.983, 15.599], [-15.439, 6.855, 15.724], [-12.708, 6.965, 15.648], [-9.879, 6.859, 15.647], [-26.622, 6.86, 15.633], [-25.155, 5.47, 17.439], [-22.415, 5.496, 17.432], [-19.592, 5.457, 17.456], [-16.876, 5.47, 17.434], [-14.042, 5.412, 17.434], [-11.31, 5.456, 17.417], [-8.512, 5.427, 17.409], [-25.15, 2.643, 17.418], [-22.421, 2.597, 17.432], [-19.587, 2.658, 17.435], [-16.871, 2.644, 17.453], [-14.047, 2.683, 17.434], [-11.305, 2.657, 17.437], [-8.495, 2.615, 17.41], [-23.789, 4.06, 19.23], [-21.01, 4.06, 19.23], [-18.231, 4.06, 19.23], [-15.451, 4.06, 19.23], [-12.672, 4.06, 19.23], [-9.893, 4.06, 19.23], [-26.568, 4.06, 19.23], [-23.789, 6.872, 19.23], [-21.01, 6.872, 19.23], [-18.231, 6.872, 19.23], [-15.451, 6.872, 19.23], [-12.672, 6.872, 19.23], [-9.893, 6.872, 19.23], [-26.568, 6.872, 19.23], [-25.179, 5.466, 21.125], [-22.4, 5.466, 21.125], [-19.62, 5.466, 21.125], [-16.841, 5.466, 21.125], [-14.062, 5.466, 21.125], [-11.282, 5.466, 21.125], [-8.503, 5.466, 21.125], [-25.179, 2.653, 21.125], [-22.4, 2.653, 21.125], [-19.62, 2.653, 21.125], [-16.841, 2.653, 21.125], [-14.062, 2.653, 21.125], [-11.282, 2.653, 21.125], [-8.503, 2.653, 21.125]]}, "structure_relaxed_by_DFT": {"cell_angstrom": [[0.0, 5.625, 0.0], [-19.455, 0.0, 0.0], [0.0, 0.0, 26.625]], "elements": ["O", "O", "O", "O", "O", "O", "O", "O", "Mo", "Mo", "Mo", "Mo", "Mo", "Mo", "Mo", "Mo", "O", "O", "O", "O", "O", "O", "O", "O", "O", "O", "O", "O", "O", "O", "O", "O", "Mo", "Mo", "Mo", "Mo", "Mo", "Mo", "Mo", "Mo", "O", "O", "O", "O", "O", "O", "O", "O", "O", "O", "O", "O", "O", "O", "O", "O", "Mo", "Mo", "Mo", "Mo", "Mo", "Mo", "Mo", "Mo", "O", "O", "O", "O", "O", "O", "O", "O", "O", "O", "O", "O", "O", "O", "O", "O", "Mo", "Mo", "Mo", "Mo", "Mo", "Mo", "Mo", "Mo", "O", "O", "O", "O", "O", "O", "O", "O", "Rh", "Rh", "Rh", "Rh", "Rh", "Rh", "Rh", "Rh", "Rh", "Rh", "Rh", "Rh", "Rh", "Rh", "Rh", "Rh", "Rh", "Rh", "Rh", "Rh", "Rh", "Rh", "Rh", "Rh", "Rh", "Rh", "Rh", "Rh", "Rh", "Rh", "Rh", "Rh", "Rh", "Rh", "Rh", "Rh", "Rh", "Rh", "Rh", "Rh", "Rh", "Rh", "Rh", "Rh", "Rh", "Rh", "Rh", "Rh", "Rh", "Rh", "Rh", "Rh", "Rh", "Rh", "Rh", "Rh"], "positions_angstrom": [[-13.243, 2.103, 5.5], [-8.379, 2.103, 5.5], [-3.515, 2.103, 5.5], [-18.106, 2.103, 5.5], [-13.508, 4.915, 5.5], [-8.644, 4.915, 5.5], [-3.781, 4.915, 5.5], [-18.372, 4.915, 5.5], [-12.31, 3.724, 6.249], [-7.446, 3.724, 6.249], [-2.582, 3.724, 6.249], [-17.174, 3.724, 6.249], [-14.44, 0.911, 6.249], [-9.577, 0.911, 6.249], [-4.713, 0.911, 6.249], [-19.304, 0.911, 6.249], [-10.801, 2.448, 6.699], [-5.938, 2.448, 6.699], [-1.074, 2.448, 6.699], [-15.665, 2.448, 6.699], [-11.085, 5.261, 6.699], [-6.222, 5.261, 6.699], [-1.358, 5.261, 6.699], [-15.949, 5.261, 6.699], [-13.221, 3.286, 7.858], [-8.358, 3.286, 7.858], [-3.494, 3.286, 7.858], [-18.085, 3.286, 7.858], [-13.53, 0.473, 7.859], [-8.666, 0.473, 7.859], [-3.802, 0.473, 7.859], [-18.393, 0.473, 7.859], [-12.085, 4.856, 8.401], [-7.222, 4.856, 8.401], [-2.358, 4.856, 8.401], [-16.949, 4.856, 8.401], [-9.802, 2.043, 8.402], [-4.938, 2.043, 8.402], [-0.074, 2.043, 8.402], [-14.665, 2.043, 8.402], [-10.68, 3.716, 9.159], [-5.816, 3.716, 9.159], [-0.953, 3.716, 9.159], [-15.544, 3.716, 9.159], [-11.207, 0.904, 9.159], [-6.343, 0.904, 9.159], [-1.479, 0.904, 9.159], [-16.07, 0.904, 9.159], [-13.1, 4.876, 10.2], [-8.232, 4.871, 10.212], [-3.37, 4.876, 10.206], [-17.957, 4.872, 10.206], [-13.652, 2.063, 10.206], [-8.79, 2.058, 10.212], [-3.923, 2.063, 10.2], [-18.52, 2.06, 10.207], [-12.206, 0.966, 10.987], [-7.316, 0.94, 10.982], [-2.46, 0.95, 10.986], [-17.056, 0.96, 10.987], [-14.563, 3.762, 10.987], [-9.706, 3.752, 10.982], [-4.817, 3.779, 10.987], [-19.421, 3.773, 10.987], [-10.785, 5.335, 11.518], [-5.89, 5.345, 11.537], [-1.025, 5.358, 11.494], [-15.605, 5.356, 11.502], [-11.131, 2.531, 11.537], [-6.238, 2.523, 11.517], [-1.418, 2.544, 11.502], [-15.998, 2.545, 11.496], [-13.185, 0.514, 12.617], [-8.306, 0.497, 12.633], [-3.459, 0.503, 12.619], [-18.037, 0.495, 12.608], [-13.563, 3.316, 12.62], [-8.716, 3.31, 12.632], [-3.839, 3.326, 12.617], [-18.44, 3.307, 12.607], [-12.161, 2.142, 13.28], [-7.279, 2.175, 13.173], [-2.426, 2.14, 13.224], [-17.021, 2.134, 13.252], [-9.742, 4.988, 13.172], [-4.861, 4.954, 13.278], [-0.002, 4.946, 13.251], [-14.596, 4.954, 13.226], [-10.65, 1.0, 13.769], [-5.767, 1.022, 13.971], [-0.936, 0.983, 13.765], [-15.54, 0.984, 13.726], [-11.249, 3.833, 13.973], [-6.371, 3.812, 13.767], [-1.482, 3.796, 13.725], [-16.089, 3.797, 13.768], [-23.755, 4.122, 15.631], [-21.025, 4.06, 15.665], [-18.267, 4.122, 15.558], [-15.412, 4.053, 15.632], [-12.757, 4.121, 15.468], [-9.844, 4.008, 15.57], [-26.6, 4.029, 15.6], [-23.709, 6.933, 15.47], [-21.048, 6.868, 15.633], [-18.196, 6.935, 15.561], [-15.437, 6.871, 15.665], [-12.708, 6.934, 15.631], [-9.861, 6.841, 15.598], [-26.619, 6.821, 15.571], [-25.159, 5.456, 17.409], [-22.417, 5.491, 17.398], [-19.597, 5.436, 17.401], [-16.856, 5.471, 17.393], [-14.045, 5.418, 17.398], [-11.287, 5.45, 17.385], [-8.515, 5.412, 17.371], [-25.174, 2.638, 17.385], [-22.417, 2.605, 17.398], [-19.605, 2.659, 17.393], [-16.864, 2.624, 17.401], [-14.045, 2.677, 17.398], [-11.302, 2.643, 17.409], [-8.493, 2.6, 17.371], [-23.789, 4.045, 19.197], [-21.01, 4.045, 19.197], [-18.23, 4.045, 19.197], [-15.451, 4.045, 19.197], [-12.672, 4.045, 19.197], [-9.893, 4.045, 19.197], [-26.568, 4.045, 19.197], [-23.789, 6.858, 19.197], [-21.01, 6.858, 19.197], [-18.23, 6.858, 19.197], [-15.451, 6.858, 19.197], [-12.672, 6.858, 19.197], [-9.893, 6.858, 19.197], [-26.568, 6.858, 19.197], [-25.179, 5.452, 21.091], [-22.399, 5.452, 21.091], [-19.62, 5.452, 21.091], [-16.841, 5.452, 21.091], [-14.062, 5.452, 21.091], [-11.282, 5.452, 21.091], [-8.503, 5.452, 21.091], [-25.179, 2.639, 21.091], [-22.399, 2.639, 21.091], [-19.62, 2.639, 21.091], [-16.841, 2.639, 21.091], [-14.062, 2.639, 21.091], [-11.282, 2.639, 21.091], [-8.503, 2.639, 21.091]]}, "notes_on_the_results": {"warnings": ["By PET-MAD's energies of known phases, these two would react, by 0.08 eV an atom. This is their contact before any new phase has grown."]}, "run_times": ["search of a film's placings with PET-MAD (152 atoms): 129 s on 16 vCPUs (AMD EPYC).", "r²SCAN+rVV10 relaxation of a slab, 5 runs (56 to 152 atoms): 101 to 831 s each on 16 vCPUs (AMD EPYC, Intel Xeon)."]}